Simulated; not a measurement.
{"material": "amorphous Al₆₈Si₃₂ oxynitride with 31% N", "nominal_atomic_percent": {"Al": 27.9, "N": 18.28, "O": 40.69, "Si": 13.13}, "how_its_cells_were_made": "The learned potential PET-MAD-S 1.6 cooled 6 melts of about 100 atoms (starting temperature 3300 to 4100 K) at 73 to 91 K/ps, with its pressure corrected to DFT's, to 45% of their starting temperature, and then to 300 K in a few ps. VASP, in r²SCAN+rVV10 without spin, then relaxed each glass's atoms and volume at 0 K. Springs kept the hot anions from pairing. So fast a quench leaves more disorder than a real glass has, and the composition may really crystallise or unmix.", "cell": "Number 5 of 6. One cell's values scatter about the glass's.", "atoms_in_the_cell": {"Al": 28, "N": 18, "O": 41, "Si": 13}, "structure": {"method": "A learned potential's quench, last relaxed in r²SCAN+rVV10 by our DFT code.", "cubic_cell_side_angstrom": 10.368, "positions_angstrom": {"Al": [[8.16, 0.77, 2.43], [0.2, 1.8, 1.4], [5.6, 6.98, 2.25], [3.52, 1.86, 2.76], [5.66, 3.04, 8.37], [3.5, 7.81, 7.44], [5.57, 4.87, 3.53], [10.35, 7.64, 4.3], [4.03, 3.31, 5.67], [1.07, 2.98, 9.49], [1.05, 0.61, 7.29], [8.3, 1.34, 7.51], [0.68, 0.1, 3.69], [2.34, 0.95, 10.21], [2.36, 6.24, 2.61], [9.27, 9.25, 6.3], [2.8, 6.5, 5.46], [9.36, 7.08, 9.78], [5.99, 10.1, 2.32], [1.93, 3.83, 4.31], [4.65, 5.84, 9.73], [3.37, 9.28, 2.07], [2.14, 6.83, 0.08], [2.75, 3.78, 1.07], [3.8, 0.76, 7.23], [7.29, 3.85, 5.89], [6.45, 10.14, 5.28], [3.22, 9.84, 5.01]], "N": [[10.21, 9.75, 7.79], [5.94, 6.16, 0.64], [9.93, 0.12, 2.25], [6.75, 6.35, 3.54], [5.57, 4.22, 5.33], [7.2, 5.8, 6.33], [0.42, 1.12, 9.98], [6.6, 1.19, 1.2], [9.69, 8.76, 0.08], [8.77, 5.56, 0.38], [6.94, 3.99, 2.32], [8.92, 7.47, 5.58], [4.45, 3.16, 1.88], [3.7, 7.48, 9.31], [8.46, 3.16, 4.72], [5.23, 4.84, 8.25], [8.16, 0.58, 9.19], [0.57, 3.59, 0.75]], "O": [[0.58, 3.97, 5.35], [2.3, 0.54, 6.06], [2.65, 7.73, 1.58], [2.77, 2.67, 10.04], [2.98, 8.3, 5.77], [6.92, 0.48, 3.73], [1.53, 6.72, 4.17], [7.24, 2.8, 7.33], [9.66, 7.8, 2.74], [7.68, 9.37, 1.87], [0.92, 6.18, 1.36], [4.35, 0.37, 2.75], [9.59, 4.78, 2.82], [3.14, 5.31, 0.22], [2.18, 4.42, 2.71], [4.35, 2.44, 7.13], [3.15, 2.47, 4.37], [6.56, 3.61, 10.28], [2.41, 0.85, 8.41], [8.95, 2.36, 2.19], [4.52, 6.67, 6.42], [2.02, 1.47, 1.82], [8.39, 7.35, 8.33], [4.2, 9.47, 7.96], [2.01, 6.51, 7.11], [5.88, 9.42, 10.0], [6.45, 8.42, 5.26], [3.38, 9.91, 0.26], [0.07, 9.37, 4.93], [9.96, 1.89, 6.78], [2.28, 9.67, 3.5], [3.01, 4.74, 5.38], [9.81, 5.46, 7.24], [5.56, 1.42, 9.07], [4.76, 0.19, 5.65], [5.06, 8.6, 2.21], [0.72, 6.54, 9.25], [7.89, 0.08, 6.3], [1.32, 4.07, 8.2], [4.2, 6.05, 3.08], [0.43, 1.74, 4.25]], "Si": [[6.64, 0.55, 9.92], [0.93, 5.58, 7.9], [7.25, 7.07, 4.93], [7.17, 5.04, 0.71], [10.02, 2.69, 5.3], [8.62, 6.51, 7.01], [8.47, 3.65, 3.09], [4.36, 9.05, 9.56], [5.51, 5.44, 6.73], [6.0, 2.82, 1.32], [9.29, 8.98, 1.71], [10.16, 4.99, 1.28], [9.72, 10.16, 9.4]]}}, "density": {"method": "The volume that VASP's r²SCAN+rVV10 gave after the learned potential's quench.", "known_error": "It was 4% from the measured density (root mean square) in 45 oxide glasses and dense films.", "g_per_cm3": 3.02}, "thermal_conductivity": {"method": "Calculated by the harmonic theory of Allen and Feldman, in r²SCAN+rVV10 without spin, by our plane-wave PAW DFT code. That relaxed the cell's atoms again at its volume, to 0.003 eV/Å, and found its force constants by perturbation theory, at 500 eV and Γ. They were interpolated to 4×4×4 wavevectors, with the long-ranged forces of the Born charges. A mode's diffusivity sums its couplings to the others by the heat flux, and we gave that sum's delta function a Gaussian's standard deviation of 1.6 meV, which is four spacings of the lower half of the modes. The modes have Bose–Einstein statistics, and the structure is frozen at every temperature. Anharmonicity, the long free paths of sound waves, any electrons' heat and a film's interfaces are left out.", "known_error": "It usually reads low, and it failed its check on films. For about 55 bulk oxide glasses at room temperature, it gave a median 0.8 of the measured value, and 0.65 to 1.1 for eight in ten. About a quarter of those were measured as diffusivities, which we multiplied by our own heat capacities. For 19 oxide and nitride films the median was 0.8 too, but that range was 0.5 to 1.6, and it predicted the changes between one laboratory's films no better than assuming none. In–Zn and In–Ga–Zn oxides read 0.45 to 0.75, and no oxide of Hf or Zr could be checked. Other temperatures are nearly unchecked, and the cold values can be much lower still, as Si₃N₄'s was at 100 K.", "cautions": ["Some of these results are doubtful; see the notes after them."], "at_300_k_w_per_m_k": 1.41, "along_x_y_and_z_at_300_k_w_per_m_k": [1.41, 1.41, 1.41], "by_temperature_w_per_m_k": {"100 K": 0.537, "150 K": 0.854, "200 K": 1.1, "250 K": 1.28, "300 K": 1.41, "400 K": 1.59, "500 K": 1.69, "600 K": 1.75}, "notes_on_the_results": {"cautions": ["In this cell, halving or doubling the Gaussian changes the value at 100 K by 11%."]}}, "dielectric_response": {"method": "Perturbation theory in r²SCAN+rVV10 by our DFT code, on a shifted 2×2×2 mesh, with the ions' part from the harmonic modes at Γ. One soft mode can dominate that part in a cell.", "known_error": "These weren't themselves checked against measurements. In 356 oxide cells both constants were a median 2% above those of a method in VASP, whose static constant erred by about 25% against measured oxides. That one was 1.6 to 1.8 times too high for five of nine films with much La or Zr, and only 0.4 to 0.6 of the four highest measured constants, those of Nb₂O₅, SrTa₂O₆, LaLuO₃ and a bismuth borate.", "electronic_dielectric_constant": 3.13, "static_dielectric_constant": 8.44, "mean_born_charges_e": {"Al": 2.79, "N": -2.22, "O": -1.9, "Si": 3.08}}, "run_times": ["r²SCAN+rVV10 relaxation, perturbation theory with a field and Allen–Feldman sums in our DFT code (100 atoms): 415 s on 16 vCPUs (AMD EPYC)."]}